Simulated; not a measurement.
{"formula": "Sr3Ni4Ir2", "space_group": "C2/m", "property": "relaxed structure and formation energy", "method": {"name": "r²SCAN", "program": "dft", "known_error": "On magnetic metals in our tests, it missed measured formation enthalpies by 0.08 eV per atom and volumes by 2% on average. Its competing phases and elements may have used any of our builds. Put on one zero, their energies agreed within 0.13 meV per atom in nine of ten, but about one magnetic run in fifty ended in another state."}, "notes": ["A learned potential took the relaxation's first steps, and DFT finished it. No distortion of lower symmetry was looked for, except any that an order of spins or orbitals brings, so the crystal may be unstable against one.", "The values with spin–orbit coupling rest on a further run, with no atom moved and the spins started along c. All the others leave it out.", "The hull is built from a list of measured and predicted phases of these elements, in the same method. Most of those were relaxed by a learned potential and then loosely by DFT, which in a few left the potential's cell as it was.", "In our tests the cohesive energies of 22 transition metals missed by 0.4 eV per atom on average, and a compound carries its elements' errors in proportion.", "The states at the Fermi level are averaged over about 0.1 eV.", "A label such as Sr1 counts that element's sites, in the structure's order.", "The formation energy is relative to fcc Sr (ferromagnetic in r²SCAN, unlike the real metal; the moments lower that metal by about 8 meV per Sr atom), ferromagnetic fcc Ni and fcc Ir.", "Our list of phases has no other structure of this formula, so none was compared."], "caution": "Some of these results are doubtful; see the notes after them.", "structure": {"cell": {"a": 10.621, "b": 4.224, "c": 8.307, "beta": 104.82}, "sites": [["Sr", "2a", 0, 0, 0], ["Sr", "4i", 0.3729, 0, 0.6225], ["Ni", "4i", 0.0889, 0, 0.6445], ["Ni", "4i", 0.2445, 0, 0.9168], ["Ir", "4i", 0.3291, 0, 0.2229]], "relaxed_in": "r²SCAN", "before_relaxation": {"source": "a calculated one from the Alexandria database", "space_group": "C2/m", "cell": {"a": 10.667, "b": 4.27, "c": 8.336, "beta": 104.95}, "sites": [["Sr", "2a", 0, 0, 0], ["Sr", "4i", 0.372, 0, 0.6234], ["Ni", "4i", 0.0856, 0, 0.6398], ["Ni", "4i", 0.2457, 0, 0.9162], ["Ir", "4i", 0.3292, 0, 0.2242]]}}, "values": {"formation_energy_eV_per_atom": -0.143, "energy_above_hull_meV_per_atom": 33, "cohesive_energy_eV_per_atom": 4.39, "band_gap_eV": 0.0, "states_at_fermi_level_per_eV_per_atom": 0.58, "unenhanced_sommerfeld_coefficient_mJ_per_K2_per_mol_of_atoms": 1.37, "density_g_per_cm3": 8.13, "volume_Å3_per_atom": 20.02, "magnetic_order": "antiferromagnetic", "kind_of_order_is_decided_in_this_method": false, "net_moment_μB_per_formula_unit": 0.0, "formation_energy_with_spin_orbit_eV_per_atom": -0.142, "band_gap_with_spin_orbit_eV": 0.0, "states_at_fermi_level_with_spin_orbit_per_eV_per_atom": 0.58, "dimensions_of_bonding": 3, "is_polar": false, "nearest_neighbours_Å": {"Ni–Ir": 2.44, "Ni–Ni": 2.44, "Sr–Ni": 2.85}, "neighbours": {"Sr1": "8 Ni (2 at 2.85, 2 at 3.32 and 4 at 3.37 Å, the nearest two 180° apart), 6 Ir (2 at 3.51 and 4 at 3.59 Å) and 4 Sr at 3.74 Å", "Sr2": "6 Ni (1 at 3.07, 3 at 3.09 and 2 at 3.16 Å), 4 Ir (1 at 3.10, 1 at 3.23 and 2 at 3.48 Å) and 5 Sr (2 at 3.56, 2 at 3.74 and 1 at 3.77 Å)", "Ni1": "2 Ni at 2.44 and 2.65 Å, 2 Ir at 2.44 Å and 6 Sr at 3.07 to 3.32 Å", "Ni2": "3 Ni (1 at 2.44 and 2 at 2.51 Å), 3 Ir (2 at 2.44 and 1 at 2.47 Å) and 4 Sr (1 at 2.85, 1 at 3.09 and 2 at 3.37 Å)", "Ir": "5 Ni (4 at 2.44 and 1 at 2.47 Å) and 7 Sr at 3.10 to 3.59 Å [distorted icosahedron]"}, "lowest_mixture_of_other_formulas": [{"formula": "Sr2NiIr", "space_group": "R3m", "share_of_atoms": 0.444, "formation_energy_eV_per_atom": -0.215, "structure_is_from": "OQMD"}, {"formula": "Ni", "share_of_atoms": 0.333}, {"formula": "SrIr", "space_group": "P6_3/mmc", "share_of_atoms": 0.222, "formation_energy_eV_per_atom": -0.361, "structure_is_by_analogy": true}], "energy_above_that_mixture_meV_per_atom": 33}, "notes_on_the_results": {"notes": ["The relaxed crystal is itself among the listed phases, one from Alexandria.", "The magnetic order is undecided, since the lowest states are too close to rank with confidence. DFT often gives a metal weak moments that the real one lacks, so this one's may not be real."]}, "run_times": {"relaxation_and_ground_state": ["The learned potential PET-OMat, first guess at the structure, which DFT may not use (9 atoms): 7 s on 4 vCPUs (AMD EPYC).", "r²SCAN single point, 2 runs (9 atoms): 13 s (200 k-points, light settings) and 17 s (60 k-points, spin-polarised) on 4 vCPUs (AMD EPYC).", "r²SCAN single point, 46 runs (spin-polarised): from 8 s (9 atoms, 200 k-points, light settings) to 50 s (18 atoms, 120 k-points, light settings) on 16 vCPUs (AMD EPYC), summing to 14 min.", "r²SCAN relaxation, 3 runs (spin-polarised): from 29 s (9 atoms, 240 k-points, 6 steps) to 66 s (18 atoms, 288 k-points, 4 steps) on 16 vCPUs (AMD EPYC), summing to 2.2 min.", "r²SCAN single point with band energies (18 atoms, 288 k-points, bands at 191 k-points, spin-polarised): 1.8 min on 16 vCPUs (AMD EPYC).", "r²SCAN single point with density of states (18 atoms, 70 k-points, 560-point k-mesh for the density of states, spin-polarised): 31 s on 16 vCPUs (AMD EPYC).", "r²SCAN+SOC single point with density of states (18 atoms, 70 k-points, 560-point k-mesh for the density of states): 2.9 min on 16 vCPUs (AMD EPYC).", "Together these used 5.9 vCPU-hours."]}}